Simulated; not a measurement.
{"formula": "Mn5OF11", "space_group": "P1", "property": "magnetic ground state among collinear orders", "method": {"name": "r²SCAN+U (U = 1.7 eV on Mn)", "program": "dft", "known_error": "On oxides and halides with a U in our tests, it told rightly whether a magnet has a net moment or is an antiferromagnet in 158 of 184, missed measured ordered moments by 0.3 μB on average, and gave an order to 10 of 11 that really have none. Its competing phases and elements may have used one too. Put on one zero, their energies agreed within 0.13 meV per atom in nine of ten, but about one magnetic run in fifty ended in another state."}, "notes": ["The moments are spins alone, and a site's is that within a sphere whose radius is about 0.4 of its atom's shortest bond.", "A label such as Mn1 counts that element's sites, in the structure's order.", "In our tests on five chlorides and bromides, the gap in r²SCAN with a U was up to 1.5 eV too narrow. We have tested no fluoride, whose gap may be several eV too narrow."], "caution": "Some of these results are doubtful; see the notes after them.", "values": {"magnetic_order": "ferromagnetic", "kind_of_order_is_decided_in_this_method": false, "net_moment_μB_per_formula_unit": 22.0, "magnetisation_T": 1.13, "site_moments_μB": {"Mn1": 3.35, "Mn2": 4.04, "Mn3": 3.51, "Mn4": 4.07, "Mn5": 3.39, "O": -0.11, "F1": 0.05, "F2": 0.05, "F3": 0.06, "F4": 0.1, "F5": 0.03, "F6": 0.06, "F10": 0.05}, "list_of_orders": [{"order": "parallel spins", "energy_meV_per_magnetic_atom": 0}, {"order": "spins opposed in none of the Mn1–Mn3 pairs at 2.75 Å, all of the Mn1–Mn4 pairs at 3.27 Å, all of the Mn1–Mn2 pairs at 3.28 Å, none of the Mn4–Mn5 pairs at 3.67 Å, none of the Mn3–Mn4 pairs at 3.68 Å and none of the Mn2–Mn5 pairs at 3.68 Å", "energy_meV_per_magnetic_atom": 1.0}, {"order": "spins opposed in none of the Mn1–Mn3 pairs at 2.75 Å, none of the Mn1–Mn4 pairs at 3.27 Å, all of the Mn1–Mn2 pairs at 3.28 Å, all of the Mn4–Mn5 pairs at 3.67 Å, none of the Mn3–Mn4 pairs at 3.68 Å and none of the Mn2–Mn5 pairs at 3.68 Å", "energy_meV_per_magnetic_atom": 1.2}, {"order": "spins opposed in all of the Mn1–Mn3 pairs at 2.75 Å, none of the Mn1–Mn4 pairs at 3.27 Å, none of the Mn1–Mn2 pairs at 3.28 Å, all of the Mn4–Mn5 pairs at 3.67 Å, all of the Mn3–Mn4 pairs at 3.68 Å and all of the Mn2–Mn5 pairs at 3.68 Å", "energy_meV_per_magnetic_atom": 60}]}, "structure": {"cell": {"a": 5.164, "b": 5.654, "c": 9.127, "alpha": 73.03, "beta": 89.53, "gamma": 64.33}, "sites": [["Mn", "1a", 0, 0, 0], ["Mn", "1a", -0.0021, 0.9557, 0.3659], ["Mn", "1a", 0.2903, 0.4325, 0.0861], ["Mn", "1a", 0.5174, 0.9143, 0.8202], ["Mn", "1a", 0.7289, 0.4563, 0.5807], ["O", "1a", 0.3752, 0.7366, 0.0128], ["F", "1a", -0.0192, 0.7602, 0.1903], ["F", "1a", 0.0573, 0.1987, 0.8057], ["F", "1a", 0.1046, 0.1922, 0.1423], ["F", "1a", 0.4184, 0.7095, 0.3999], ["F", "1a", 0.5067, 0.662, 0.7049], ["F", "1a", 0.5837, 0.1876, 0.9572], ["F", "1a", 0.5857, 0.1923, 0.6507], ["F", "1a", 0.5841, 0.2267, 0.2551], ["F", "1a", 0.9129, 0.684, 0.5366], ["F", "1a", 0.9516, 0.6728, 0.9218], ["F", "1a", 0.9838, 0.2261, 0.479]], "relaxed_in": "r²SCAN+U (U = 1.7 eV on Mn)", "starting_structure": "a calculated one from the Materials Project"}, "ground_state": {"method": "r²SCAN+U", "program": "dft", "energy_above_hull_meV_per_atom": 63}, "notes_on_the_results": {"notes": ["By their coarse meshes of k-points, the list's energies can be several meV off.", "Learned potentials relaxed some other structures of this formula and put them higher, and DFT didn't calculate them, so one may still be lower.", "The magnetic order is undecided, since the lowest states are too close to rank with confidence. One of them has opposed spins and no net moment, and the values are for another. The pairs that F bridges at over 140° are Mn–F–Mn at 3.67 to 4.02 Å (140 to 159°).", "This is the lowest state found from 46 collinear starts. The list's distances and energies, per Mn, are from rougher runs with fewer k-points, on the structure relaxed from parallel spins. In the rougher runs, an opposed order at +1.0 meV per Mn has a gap in r²SCAN+U that is 0.44 eV wider than parallel spins'. The list leaves out further states, from +2.4 up.", "The electrons with a U may settle in several states, and this is the lowest that a search found in this cell."]}}